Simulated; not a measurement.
{"formula": "CsCeNb2O7", "space_group": "P4/mmm", "property": "relaxed structure and formation energy", "method": {"name": "r²SCAN+U (U = 1 eV on Ce)", "program": "dft", "known_error": "On oxides and halides of Ce and uranium in our tests, it missed measured formation enthalpies by 0.04 eV per atom on average."}, "notes": ["A learned potential took the relaxation's first steps, and DFT finished it. No distortion of lower symmetry was looked for, except any that an order of spins or orbitals brings, so the crystal may be unstable against one.", "The hull is built from a list of measured and predicted phases of these elements, in the same method. Most of those were relaxed by a learned potential and then loosely by DFT, which in a few left the potential's cell as it was.", "The energies of the metals with a U, and of O₂, F₂ and Cl₂, each have a shift that is fitted to measured formation enthalpies.", "A label such as O1 counts that element's sites, in the structure's order.", "The formation energy is relative to bcc Cs, Ce's fitted energy, bcc Nb and O₂'s fitted energy.", "Our list of phases has no other structure of this formula, so none was compared.", "The electrons with a U may settle in several states, and this is the lowest that a search found in this cell. The moment on Ce is the spin alone, without the orbital moment, which opposes the spin and is usually larger.", "Its gap is called direct or indirect in the zone of the magnetic cell, which is twice as large as the crystal's primitive cell and folds its bands.", "In our tests on UO₂, CeO₂ and CeF₃, the gap in r²SCAN+U was about 1 to 3 eV too narrow (against the measured gaps in Chen and Kaltsoyannis, J. Phys. Chem. C 126, 11426, 2022; Lukens et al., Chemical Science, 2023; and Itoh et al., Journal of Luminescence, 2009).", "r²SCAN+U can choose the wrong magnetic order, or give one to a crystal that really has none."], "values": {"formation_energy_eV_per_atom": -3.176, "energy_above_hull_meV_per_atom": 22, "band_gap_eV": 0.59, "gap_is_direct": false, "least_direct_gap_eV": 0.65, "density_g_per_cm3": 5.51, "volume_Å3_per_atom": 15.64, "magnetic_order": "antiferromagnetic", "kind_of_order_is_decided_in_this_method": true, "net_moment_μB_per_formula_unit": 0.0, "dimensions_of_bonding": 3, "is_polar": false, "nearest_neighbours_Å": {"Nb–O": 1.77, "Ce–O": 2.67, "Cs–O": 3.21}, "neighbours": {"Cs": "8 O at 3.21 Å [CsO₈ cube]", "Ce": "12 O (8 at 2.67 and 4 at 2.76 Å) [CeO₁₂ cuboctahedron]", "Nb": "6 O (1 at 1.77, 4 at 1.99 and 1 at 2.24 Å) [NbO₆ octahedron, uneven bonds, angles 78 to 102°]", "O1": "2 Nb at 2.24 Å (180° apart) and 4 Ce at 2.76 Å", "O2": "1 Nb at 1.77 Å and 4 Cs at 3.21 Å", "O3": "2 Nb at 1.99 Å (155° apart) and 2 Ce at 2.67 Å"}, "shortest_distances_of_other_pairs_Å": {"Ce–Nb": 3.55, "Cs–Cs": 3.9, "Ce–Ce": 3.9, "Nb–Nb": 3.9}, "lowest_mixture_of_other_formulas": [{"formula": "CeNbO4", "space_group": "C2/c", "share_of_atoms": 0.545, "formation_energy_eV_per_atom": -3.511, "structure_is_from": "the Materials Project"}, {"formula": "CsNbO3", "space_group": "P2_1/c", "share_of_atoms": 0.455, "formation_energy_eV_per_atom": -2.821, "structure_is_from": "the Materials Project"}], "energy_above_that_mixture_meV_per_atom": 22}, "structure": {"cell": {"a": 3.899, "c": 11.318}, "sites": [["Cs", "1a", 0, 0, 0], ["Ce", "1b", 0, 0, 0.5], ["Nb", "2h", 0.5, 0.5, 0.3018], ["O", "1d", 0.5, 0.5, 0.5], ["O", "2h", 0.5, 0.5, 0.145], ["O", "4i", 0, 0.5, 0.3392]], "relaxed_in": "r²SCAN+U (U = 1 eV on Ce)", "before_relaxation": {"source": "a calculated one from the Alexandria database", "space_group": "P4/mmm", "cell": {"a": 3.938, "c": 11.492}, "sites": [["Cs", "1a", 0, 0, 0], ["Ce", "1b", 0, 0, 0.5], ["Nb", "2h", 0.5, 0.5, 0.3042], ["O", "1d", 0.5, 0.5, 0.5], ["O", "2h", 0.5, 0.5, 0.1466], ["O", "4i", 0, 0.5, 0.3442]]}}, "notes_on_the_results": {"notes": ["Through its 12 O, Ce shares faces with 4 Ce and 8 Nb, and corners with 4 Ce. Through its 6 O, Nb shares faces with 4 Ce, and corners with 5 Nb (Nb–O–Nb 155 to 180°). That count leaves out Cs.", "Occupations of the f shells' natural orbitals, out of 1 for each spin, with U = 1 eV on Ce: Ce, majority 0.98, 0.03 × 3, 0.01 × 3 and minority 0.03, 0.02 × 2, 0.01 × 4."]}, "run_times": {"relaxation_and_ground_state": ["The learned potential PET-MAD, first guess at the structure, which DFT may not use (11 atoms): 16 s on 4 vCPUs (Intel Xeon).", "r²SCAN+U single point, 12 runs: from 18 s (22 atoms, 25 k-points, spin-polarised, light settings) to 1.8 min (11 atoms, 256 k-points, spin-polarised) on 4 vCPUs (Intel Xeon), summing to 10 min.", "r²SCAN+U single point, 3 runs (22 atoms, spin-polarised): from 21 s (64 k-points, light settings) to 54 s (128 k-points) on 16 vCPUs (Intel Xeon), summing to 97 s.", "r²SCAN+U search for the lowest filling of the orbitals, 2 runs (spin-polarised, light settings): 14 s (11 atoms, 16 k-points) and 22 s (22 atoms, 9 k-points) on 4 vCPUs (Intel Xeon).", "r²SCAN+U relaxation (11 atoms, 128 k-points, spin-polarised, 7 steps): 53 s on 16 vCPUs (Intel Xeon).", "r²SCAN+U single point with band energies, 2 runs (22 atoms, 128 k-points, spin-polarised): 41 s (bands at 22 k-points) and 94 s (bands at 58 k-points) on 16 vCPUs (Intel Xeon).", "Together these used 2.0 vCPU-hours."]}}